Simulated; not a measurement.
{"reaction": "GaMe3(thf) → GaMe3 + THF", "what": "Loss of thf from trimethyl(tetrahydrofuran)gallium as a neutral molecule, in the gas", "ligands": {"Me": "methyl", "thf": "tetrahydrofuran"}, "about": "Each species is calculated as one uncharged molecule in vacuum, in its lowest form found, whatever its form in a real solid, liquid or vapour. Molecules are chosen to fill series, and some have never been made.", "series": ["Loss of thf from MMe3(thf) as a neutral molecule, in the gas", "Loss of L from GaMe3L as a neutral molecule, in the gas", "Loss of thf from Ga(thf)Z3 as a neutral molecule, in the gas"], "method": {"program": "The DFT code, in Gaussian basis sets, with all electrons and scalar relativity (X2C).", "structures": "Shapes, conformers and spins were searched with the learned potential OrbMol-v2. The lowest few of each spin were then relaxed in PBE0-D3(BJ), which also gave the harmonic vibrations. That used x2c-TZVPPall on C and H, and the energies' basis on other atoms.", "energies": "Single points on those structures, each with a search for lower electronic states, in x2c-TZVPPall (quadruple zeta from K on) with added diffuse functions, and with no counterpoise correction. Open shells are unrestricted, and so is a singlet where that lowers it. Each species has the spin that is lowest in ωB97M-V, which is the main method. ωB97M(2) is a double hybrid.", "CCSD(T)": "On restricted Hartree–Fock orbitals, in x2c-TZVPPall, plus MP2's change on going to x2c-QZVPPall with added diffuse functions. Hf to Hg instead have cc-pwCVTZ-PP and cc-pwCVQZ-PP, with core potentials. The valence is correlated, with any shells just under it, and the rest is frozen. It isn't extrapolated to a complete basis.", "thermal_terms": "An ideal gas at 1 bar, of rigid rotors with PBE0-D3(BJ)'s unscaled harmonic vibrations. The entropy of modes under about 100 cm⁻¹ is damped by Grimme's formula. Only one conformer counts, so entropies and free energies of floppy molecules are rough. All the methods share these terms, and the spin–orbit shift.", "charges_and_bond_orders": "Intrinsic charges and spin populations come from the DFT code's own form of intrinsic atomic orbitals, and bond orders are Wiberg–Mayer indices in similar orbitals.", "spin_orbit_coupling": "Only degenerate radicals' first-order lowering is counted, from their PBE0 orbitals, or for a free atom from the DFT code's built-in PBE atom."}, "check_against_measurements": "On 25 measured binding enthalpies of neutral ligands (mostly CO on transition metals, and amines and ethers on group 13), ωB97M-V is off by a mean of 13 kJ/mol (12%), and misses the marks that were set beforehand. Its changes between like molecules are 52% off, and 23 of the 27 clear ones have the right sign. The other methods' mean errors are PBE0-D3(BJ) 14% (a miss), r²SCAN-D4 17% (a miss), ωB97M(2) 27% (a miss), CCSD(T) 9.9% on 18. CCSD(T)'s leaves out 2 cases with a free Cu atom or opposed spins, withheld by a rule made after this check showed that such values can be far off.", "check_of_the_search": "Of 139 random reactions that were searched again, with 2.5 times the effort and other random starts, 0 of 263 species and 2 of 32 saddles came out over 4 kJ/mol lower. The largest fall in a barrier was 41 kJ/mol (13%). The reaction enthalpies moved by a mean of 0.1 kJ/mol (0.04%). That leaves out 1 whose repeat hadn't ended.", "products_less_reactants": {"enthalpy_at_298_K_kJ_per_mol": {"ωB97M-V": 61.2, "PBE0-D3(BJ)": 54.8, "r²SCAN-D4": 60.8, "ωB97M(2)": 62.5, "CCSD(T)": 64.5}, "agreement": "The 5 values agree on its sign. They span 10 kJ/mol, or 16% of ωB97M-V's.", "its_parts_kJ_per_mol": {"ωB97M-V electronic energy": 67.9, "spin–orbit shift": 0.0, "PBE0-D3(BJ) zero-point energy": -7.0, "heating to 298 K": 0.4}, "PBE0-D3(BJ)_entropy_at_298_K_J_per_mol_K": 164, "ωB97M-V_Gibbs_energy_at_1_bar_kJ_per_mol": {"298 K": 12, "500 K": -21, "700 K": -53}, "D3(BJ)_dispersion's_part_of_PBE0's_value_kJ_per_mol": 18.5}, "the_broken_bond_in_PBE0-D3(BJ)": {"ligand": "thf", "distances_Å": {"Ga–O": 2.189}, "bond_order": 0.29, "relaxed_force_constant_N_per_m": 49, "ligand's_intrinsic_charge_e": 0.18, "ligand's_Bader_charge_e": 0.05, "electronic_energy_to_part_the_unrelaxed_fragments_kJ_per_mol": 73, "their_relaxation_afterwards_kJ_per_mol": {"the rest": -10, "the ligand": -1}}, "ceilings_on_the_rate": {"method": "A rough ceiling, as no path was searched: the equilibrium constant, times the rate at which the two products would rejoin if every collision of hard spheres 5 Å across did so, and at most kT/h. A barrier to rejoining, a change of spin or the need to line up makes the real rate lower, perhaps by powers of ten. It's the forward rate alone, in the high-pressure limit, so a small molecule at a reactor's pressure can be far slower, and a surface far faster. The rates aren't checked against measurements, and an error of 10 kJ/mol changes one 8-fold at 300 °C. The methods share their entropies, whose error can be tenfold too, and isn't in the spread.", "200 °C": {"log10_of_the_rate_per_s": {"ωB97M-V": 11.6, "PBE0-D3(BJ)": 12.3, "r²SCAN-D4": 11.6, "ωB97M(2)": 11.4, "CCSD(T)": 11.2}, "spread_across_methods_in_powers_of_ten": 1.1, "in_ωB97M-V": {"set_by": "the products' parting", "ΔH_kJ_per_mol": 59, "log10_of_the_prefactor_of_exp(−ΔH/RT)_per_s": 18.1}}, "300 °C": {"log10_of_the_rate_per_s": {"ωB97M-V": 12.7, "PBE0-D3(BJ)": 13.1, "r²SCAN-D4": 12.7, "ωB97M(2)": 12.6, "CCSD(T)": 12.4}, "spread_across_methods_in_powers_of_ten": 0.7, "at the cap that kT/h sets": ["PBE0-D3(BJ)"], "in_ωB97M-V": {"set_by": "the products' parting", "ΔH_kJ_per_mol": 57, "log10_of_the_prefactor_of_exp(−ΔH/RT)_per_s": 17.9}}, "400 °C": "In every method it's at the cap that kT/h sets, 10^13.1 per s, so the energies don't limit it."}, "species": [{"species": "GaMe3(thf)", "name": "trimethyl(tetrahydrofuran)gallium", "formula": "C7H17GaO", "spin": "singlet", "starts_relaxed": {"by the learned potential": 40, "by DFT, until clearly higher": 3}, "in_PBE0-D3(BJ)": {"bonds_to_the_centre": [{"ligand": "Me", "count": 3, "distances_Å": {"Ga–C": 1.984}, "bond_order": 0.84, "relaxed_force_constant_N_per_m": 210, "ligand's_intrinsic_charge_e": -0.36}, {"ligand": "thf", "count": 1, "distances_Å": {"Ga–O": 2.189}, "bond_order": 0.29, "relaxed_force_constant_N_per_m": 49, "ligand's_intrinsic_charge_e": 0.18}], "angles_degrees": {"C–Ga–C": [118, 119], "C–Ga–O": [97, 98]}, "centre's_charge_e": {"intrinsic": 0.87, "Bader": 1.39}, "dipole_moment_D": 4.22, "highest_filled_level_eV": -6.74, "orbital_gap_eV": 6.36, "zero_point_energy_kJ_per_mol": 593.5, "entropy_at_298_K_J_per_mol_K": 496, "strongest_harmonic_infrared_bands_[cm⁻¹,km/mol]": [[563, 80], [736, 99], [1095, 84], [1219, 60], [3113, 95]], "atoms_Å": "Ga 0.000 0.000 0.000; C 1.783 0.842 0.218; H 1.860 1.283 1.216; H 1.957 1.649 -0.499; H 2.599 0.121 0.125; C -0.307 -1.770 0.822; H 0.605 -2.367 0.902; H -0.702 -1.647 1.834; H -1.044 -2.344 0.256; C -1.557 1.166 -0.346; H -1.299 2.055 -0.926; H -1.980 1.511 0.602; H -2.347 0.627 -0.874; C 2.311 -0.934 -3.234; C 1.346 -0.125 -4.092; C 0.327 0.340 -3.069; O 0.297 -0.684 -2.058; C 1.364 -1.623 -2.276; H 2.983 -0.271 -2.686; H 2.911 -1.641 -3.807; H 0.875 -0.764 -4.841; H 1.820 0.711 -4.607; H -0.682 0.452 -3.465; H 0.627 1.279 -2.597; H 1.804 -1.864 -1.309; H 0.936 -2.532 -2.708"}}, {"species": "GaMe3", "name": "trimethylgallium (TMGa)", "formula": "C3H9Ga", "spin": "singlet", "starts_relaxed": {"by the learned potential": 16, "by DFT, until clearly higher": 1}, "in_PBE0-D3(BJ)": {"bonds_to_the_centre": [{"ligand": "Me", "count": 3, "distances_Å": {"Ga–C": 1.963}, "bond_order": 0.87, "relaxed_force_constant_N_per_m": 228, "ligand's_intrinsic_charge_e": -0.32}], "angles_degrees": {"C–Ga–C": [119, 120, 121]}, "centre's_charge_e": {"intrinsic": 0.96, "Bader": 1.32}, "dipole_moment_D": 0.02, "highest_filled_level_eV": -7.41, "orbital_gap_eV": 6.9, "zero_point_energy_kJ_per_mol": 279.1, "entropy_at_298_K_J_per_mol_K": 363, "strongest_harmonic_infrared_bands_[cm⁻¹,km/mol]": [[578, 88], [742, 48], [769, 67], [778, 57], [1222, 43]], "atoms_Å": "Ga 0.000 0.000 0.000; C -1.648 0.258 -1.034; H -2.503 -0.160 -0.495; H -1.580 -0.283 -1.982; H -1.853 1.307 -1.251; C 1.175 1.512 0.440; H 2.030 1.514 -0.244; H 1.577 1.424 1.451; H 0.670 2.474 0.342; C 0.517 -1.806 0.576; H 0.737 -1.819 1.646; H -0.250 -2.553 0.368; H 1.435 -2.108 0.063"}}, {"species": "THF", "name": "tetrahydrofuran", "formula": "C4H8O", "smiles": "C1CCOC1", "spin": "singlet"}], "run_times": ["search over shapes, conformers and spins, with the learned potential OrbMol-v2, 3 runs (13 to 26 atoms): 16 to 176 s each on 4 vCPUs (AMD EPYC).", "PBE0-D3(BJ) relaxations and vibrations, in the DFT code (26 atoms): 346 s on 8 vCPUs (AMD EPYC).", "single points in four functionals, with PBE0's charges and bond orders, in the DFT code (26 atoms): 192 s on 8 vCPUs (AMD EPYC).", "PBE0-D3(BJ) relaxations and vibrations, in the DFT code, 2 runs (13 atoms): 22 to 44 s each on 4 vCPUs (AMD EPYC).", "single points in four functionals, with PBE0's charges and bond orders, in the DFT code, 2 runs (13 atoms): 46 to 55 s each on 4 vCPUs (AMD EPYC).", "CCSD(T) in a triple-zeta basis, and MP2 in a quadruple-zeta one, in the DFT code (26 atoms): 28 s on one H200.", "CCSD(T) in a triple-zeta basis, and MP2 in a quadruple-zeta one, in the DFT code, 2 runs (13 atoms): 18 to 19 s each on 16 vCPUs (AMD EPYC).", "PBE0-D3(BJ) single points of the two unrelaxed fragments, in the DFT code (13 atoms): 7 s on 8 vCPUs (AMD EPYC)."]}